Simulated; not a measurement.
{"material": "amorphous SiO₂/largely crystalline HfO₂ with an oxide layer of Pr, at 10.9×10¹⁴ cations/cm²", "family": "thinner and thicker dipole layers between amorphous silica and largely crystalline hafnia", "design": {"dopant": "Pr", "codopant": null, "share": 50, "cations": 12}, "added_cations_1e14_per_cm2": {"Pr": 10.88}, "method": "Learned potentials made this structure. NEP89 quenched the two films, and PET-MAD relaxed them, and then, with every mass set to 25 u, melted the middle of the stack at 5000 K, held it at 3200 K for 4.5 ps, cooled it to 1400 K in 9 ps and then to 100 K, and relaxed it. r²SCAN in our DFT code at 500 eV (PAW, Γ point, dipole correction) then relaxed it for up to 12 steps, towards 0.12 eV/Å. Atoms tagged 0 stayed where the potentials put them, and those tagged 2 moved as one body. The undoped stacks' and crystalline oxides' values were calculated beforehand in our DFT code, with the same PAW files. A threshold shift is the vacuum step of a blank, which is the same stack with a layer of HfO₂, less this stack's. The learned potential is poor for open 4f shells, so it melted La in place of Pr, and only the DFT relaxation tells the two apart. There Pr is trivalent, with its 4f electrons held in the core, so their levels are left out of the gap. The blank's layer has as many cations as this one. What HSE06 adds to the blank is taken from a blank with eight. No cell was tested for whether bonds still join the silica to the hafnia.", "check_against_measurements": "At this dose the method failed its check. With La, Al and Y, mean shifts from the blank were 0.37 V off, where predicting no shift gives 0.29, though the three came out in the measured order. From the stack with no layer, which wasn't the check's zero, they were 0.20 V off. The measured values were interpolated or scaled from other doses, and the other elements and quantities are unchecked at this one. No measured shift was compared for Pr.", "limits": "There is no silicon channel, gate metal or fixed charge, and the layer was put at the interface by hand. The potentials have no explicit long-range electrostatics. PET-MAD's energies favour large dipoles more than r²SCAN's do, so it probably exaggerates differences between layers. The slab's free faces can set its gap. The melt's height is fixed by an assumed volume for each oxide, which the added thickness mostly repeats.", "note": "This is one small glass. Its step scatters from glass to glass by 0.6 to 1.2 V, depending on the layer, so only the mean of many is a prediction. A state's shares are as our DFT code divides it among the atoms, and another division would give other shares.", "caution": "Some of these results are doubtful; see the notes after them.", "zero_of_the_shifts": "The blank only adds HfO₂ to HfO₂, which should shift nothing, yet its vacuum step lies 0.41 ± 0.05 V from that of the stack with no layer, for an unknown cause. So the zero of these shifts is unsure by about that much, and those from the blank were mostly more negative than the measured ones.", "threshold_shift_of_all_cells_V": {"mean": -0.858, "standard_error": 0.08, "cells": 127, "mean_from_the_stack_with_no_layer": -0.445}, "r2SCAN": {"vacuum_step_hafnia_less_silica_eV": -0.608, "slab_gap_eV": 3.925, "highest_filled_state_shares": {"O": 0.94, "Si": 0.0, "Hf": 0.01, "Pr": 0.05}, "lowest_empty_state_shares": {"O": 0.48, "Si": 0.06, "Hf": 0.01, "Pr": 0.44}, "threshold_shift_V": -1.065, "largest_force_left_eV_per_angstrom": 0.095, "dopants": {"Pr": {"effective_coordination_number": 5.44, "oxygen_bond_angstrom": 2.411, "share_of_its_oxygens_on_Si": 0.54, "share_of_its_oxygens_on_Hf": 0.32}}, "Si_O_Si_bridges": 41, "oxygens_on_one_Si": 15, "O_O_bonds": 0}, "structure_from_the_learned_potentials": {"cell_angstrom": [10.5, 10.5, 31.0], "elements": "O O O O O Si Si O Si Si Si Si O O O O O O Si O O O Si O Si Si O Si Si O O O O O O Si O O O O Si O O O O Si Si Si O O O Si Si Si O O O O O O O Si O O O Si O O Si Si O O Hf O O O Hf Hf O O O O Hf O O Hf O O Hf O Hf O O O Hf O O O O O Hf Hf O O O O O O O Hf O O O O O O O Hf Hf Hf Hf O O O O O Hf O O Hf Hf O O Hf Hf O O Hf Hf O Hf Hf O O O O O O O O Pr O Pr O O Pr Pr Pr O Pr O O O O Pr O Pr Pr Pr Pr O O Pr O", "tags": "000111011101001011000011101100111010001100010100101011000010011110001111122112112121112111222211122221122222211211121122211122222212112112111221111111111111111111111111111111", "positions_angstrom": [[0.65, 7.372, 8.703], [7.923, 1.244, 8.932], [8.606, 9.774, 5.919], [9.785, 8.696, 15.468], [2.758, 6.3, 13.699], [7.586, 7.127, 10.064], [7.054, 9.508, 6.361], [7.37, 5.803, 10.944], [8.479, 2.714, 9.258], [6.377, 4.237, 11.205], [3.577, 5.791, 7.294], [2.726, 7.411, 14.949], [9.646, 9.429, 8.226], [1.666, 3.479, 5.367], [9.153, 7.575, 10.228], [0.365, 2.667, 7.465], [2.64, 2.922, 13.183], [2.546, 5.734, 11.267], [6.63, 6.561, 7.097], [2.725, 1.775, 6.988], [2.504, 6.864, 6.694], [7.392, 6.573, 8.541], [10.222, 7.281, 16.086], [1.239, 1.346, 11.525], [7.158, 9.078, 12.308], [6.426, 0.661, 8.669], [5.535, 0.519, 9.97], [7.404, 3.32, 15.025], [10.016, 9.482, 6.658], [9.395, 3.806, 5.594], [9.938, 2.101, 9.861], [8.443, 2.615, 16.085], [2.635, 8.938, 14.455], [0.58, 0.2, 6.475], [6.026, 10.383, 12.429], [1.262, 1.297, 7.478], [8.175, 3.65, 7.907], [7.003, 2.709, 5.668], [7.666, 3.46, 10.433], [4.978, 4.772, 10.4], [0.353, 3.848, 6.318], [1.536, 0.612, 8.907], [5.041, 6.431, 7.385], [6.344, 4.747, 12.774], [3.737, 4.37, 6.548], [1.561, 6.184, 12.51], [5.783, 1.675, 5.977], [3.136, 2.977, 5.983], [6.974, 7.85, 13.384], [4.432, 2.27, 5.25], [1.321, 6.954, 15.717], [7.929, 3.869, 6.32], [3.347, 4.813, 10.192], [0.477, 0.851, 10.151], [6.676, 9.743, 7.934], [6.801, 7.912, 6.192], [5.627, 1.62, 7.611], [6.175, 0.134, 5.535], [6.811, 4.696, 15.762], [0.434, 5.36, 6.935], [0.163, 8.031, 6.242], [10.207, 8.512, 9.444], [0.126, 9.756, 10.485], [6.844, 8.406, 10.79], [0.758, 7.57, 12.487], [0.928, 6.899, 7.148], [2.892, 5.455, 8.725], [7.207, 5.324, 6.21], [5.374, 1.071, 11.459], [2.633, 2.218, 11.74], [2.843, 3.254, 10.49], [0.452, 5.044, 12.856], [10.32, 2.253, 20.309], [1.562, 0.079, 23.737], [10.306, 8.184, 25.747], [6.756, 1.233, 22.096], [6.87, 7.711, 19.94], [3.309, 1.496, 24.221], [3.31, 6.576, 22.102], [10.341, 1.119, 22.072], [6.811, 0.126, 25.692], [2.348, 8.806, 19.006], [10.307, 6.744, 24.224], [8.886, 3.57, 20.731], [4.964, 6.468, 19.993], [8.411, 5.334, 21.587], [5.058, 7.859, 23.934], [5.08, 8.987, 19.984], [1.698, 10.469, 21.684], [5.008, 1.26, 20.106], [5.059, 9.332, 25.322], [8.57, 5.33, 23.738], [3.308, 0.126, 25.694], [8.555, 7.856, 23.936], [3.329, 2.612, 20.432], [3.333, 1.298, 22.11], [6.787, 6.585, 22.007], [6.805, 8.185, 25.75], [5.058, 2.61, 23.93], [6.81, 5.375, 25.693], [5.059, 4.082, 25.321], [1.621, 5.348, 21.598], [8.613, 9.702, 12.546], [10.311, 5.375, 25.697], [3.309, 5.377, 25.695], [3.309, 8.186, 25.748], [8.57, 0.079, 23.738], [1.561, 5.329, 23.738], [10.311, 0.124, 25.695], [0.262, 8.503, 19.142], [0.221, 9.19, 21.153], [8.559, 2.607, 23.935], [3.336, 4.1, 21.796], [1.845, 6.425, 19.9], [0.698, 4.015, 16.588], [1.558, 7.857, 23.937], [9.172, 6.161, 15.538], [3.421, 7.753, 20.392], [3.307, 6.746, 24.223], [6.806, 6.746, 24.224], [1.559, 9.332, 25.323], [8.688, 8.743, 19.817], [6.765, 4.042, 21.906], [1.179, 3.69, 20.595], [5.063, 0.083, 23.737], [10.31, 2.935, 25.745], [8.559, 9.33, 25.323], [6.807, 2.936, 25.746], [1.561, 2.607, 23.934], [1.561, 4.081, 25.322], [8.715, 10.078, 21.486], [3.311, 2.935, 25.747], [6.917, 9.208, 21.59], [5.087, 5.162, 21.566], [6.808, 1.497, 24.222], [8.031, 6.008, 19.721], [8.491, 1.001, 20.116], [8.562, 4.081, 25.322], [5.175, 10.376, 21.585], [0.055, 10.075, 18.077], [6.848, 2.581, 20.507], [10.31, 1.494, 24.221], [5.06, 5.332, 23.736], [5.112, 3.712, 20.044], [10.288, 7.077, 17.728], [3.745, 4.094, 16.091], [0.74, 1.074, 15.007], [8.487, 3.697, 13.837], [1.69, 1.157, 20.042], [6.017, 2.45, 14.802], [8.607, 5.886, 13.032], [7.288, 3.008, 18.56], [4.449, 4.319, 14.024], [3.304, 9.256, 21.757], [3.662, 0.885, 16.562], [5.19, 2.734, 17.407], [0.214, 9.652, 13.532], [0.281, 3.226, 14.467], [3.767, 1.001, 11.851], [8.413, 0.697, 17.627], [6.573, 7.935, 17.932], [5.515, 9.314, 15.504], [2.973, 3.038, 18.479], [5.711, 2.623, 11.666], [1.502, 1.381, 17.298], [10.064, 2.381, 18.361], [4.303, 0.25, 14.449], [8.889, 4.47, 17.731], [2.365, 5.207, 17.49], [4.687, 9.565, 17.726], [6.244, 0.644, 17.63], [10.271, 6.159, 22.014], [6.531, 7.307, 15.722], [3.934, 6.975, 15.935]]}, "structure_after_r2SCAN": {"cell_angstrom": [10.5, 10.5, 31.0], "elements": "O O O O O Si Si O Si Si Si Si O O O O O O Si O O O Si O Si Si O Si Si O O O O O O Si O O O O Si O O O O Si Si Si O O O Si Si Si O O O O O O O Si O O O Si O O Si Si O O Hf O O O Hf Hf O O O O Hf O O Hf O O Hf O Hf O O O Hf O O O O O Hf Hf O O O O O O O Hf O O O O O O O Hf Hf Hf Hf O O O O O Hf O O Hf Hf O O Hf Hf O O Hf Hf O Hf Hf O O O O O O O O Pr O Pr O O Pr Pr Pr O Pr O O O O Pr O Pr Pr Pr Pr O O Pr O", "tags": "000111011101001011000011101100111010001100010100101011000010011110001111122112112121112111222211122221122222211211121122211122222212112112111221111111111111111111111111111111", "positions_angstrom": [[0.65, 7.372, 8.703], [7.923, 1.244, 8.932], [8.606, 9.774, 5.919], [9.627, 8.583, 15.403], [2.733, 6.097, 13.696], [7.566, 7.139, 10.057], [7.054, 9.508, 6.361], [7.344, 5.801, 10.908], [8.468, 2.713, 9.271], [6.367, 4.28, 11.206], [3.577, 5.791, 7.294], [2.573, 7.251, 14.905], [9.646, 9.429, 8.226], [1.666, 3.479, 5.367], [9.147, 7.548, 10.224], [0.365, 2.667, 7.465], [2.575, 2.815, 13.126], [2.559, 5.674, 11.245], [6.63, 6.561, 7.097], [2.725, 1.775, 6.988], [2.504, 6.864, 6.694], [7.392, 6.573, 8.541], [10.054, 7.122, 15.923], [1.23, 1.294, 11.492], [7.248, 9.118, 12.231], [6.426, 0.661, 8.669], [5.546, 0.544, 9.971], [7.427, 3.099, 14.817], [10.016, 9.482, 6.658], [9.395, 3.806, 5.594], [9.931, 2.085, 9.863], [8.543, 2.247, 15.685], [2.477, 8.734, 14.287], [0.58, 0.2, 6.475], [6.016, 10.341, 12.408], [1.262, 1.297, 7.478], [8.175, 3.65, 7.907], [7.003, 2.709, 5.668], [7.65, 3.458, 10.441], [4.978, 4.742, 10.346], [0.353, 3.848, 6.318], [1.536, 0.612, 8.907], [5.041, 6.431, 7.385], [6.277, 4.828, 12.764], [3.737, 4.37, 6.548], [1.546, 5.978, 12.499], [5.783, 1.675, 5.977], [3.136, 2.977, 5.983], [7.298, 7.83, 13.238], [4.432, 2.27, 5.25], [1.118, 6.778, 15.524], [7.929, 3.869, 6.32], [3.351, 4.767, 10.165], [0.453, 0.815, 10.137], [6.676, 9.743, 7.934], [6.801, 7.912, 6.192], [5.627, 1.62, 7.611], [6.175, 0.134, 5.535], [6.982, 4.365, 15.795], [0.434, 5.36, 6.935], [0.163, 8.031, 6.242], [10.196, 8.492, 9.44], [0.158, 9.707, 10.473], [6.844, 8.444, 10.727], [0.598, 7.282, 12.499], [0.928, 6.899, 7.148], [2.892, 5.455, 8.725], [7.207, 5.324, 6.21], [5.396, 1.07, 11.47], [2.618, 2.15, 11.675], [2.85, 3.199, 10.441], [0.49, 4.772, 12.722], [10.31, 1.899, 19.997], [1.584, -0.306, 23.411], [10.329, 7.799, 25.421], [6.814, 0.831, 21.756], [6.85, 7.376, 19.599], [3.332, 1.11, 23.894], [3.331, 6.219, 21.782], [10.346, 0.771, 21.761], [6.833, -0.259, 25.365], [2.243, 8.43, 18.797], [10.33, 6.359, 23.897], [8.903, 3.245, 20.394], [5.009, 6.125, 19.684], [8.435, 4.99, 21.257], [5.08, 7.474, 23.607], [5.045, 8.64, 19.635], [1.688, 10.105, 21.346], [5.01, 0.917, 19.782], [5.081, 8.947, 24.996], [8.592, 4.945, 23.411], [3.331, -0.259, 25.367], [8.578, 7.471, 23.609], [3.321, 2.272, 20.126], [3.335, 0.926, 21.781], [6.814, 6.217, 21.696], [6.827, 7.8, 25.424], [5.08, 2.225, 23.604], [6.832, 4.99, 25.366], [5.081, 3.696, 24.994], [1.659, 4.957, 21.283], [8.617, 9.922, 12.358], [10.334, 4.99, 25.371], [3.331, 4.992, 25.369], [3.332, 7.801, 25.421], [8.592, -0.306, 23.411], [1.583, 4.944, 23.412], [10.333, -0.261, 25.369], [0.163, 8.293, 18.85], [0.164, 8.866, 20.872], [8.581, 2.222, 23.609], [3.386, 3.734, 21.508], [2.026, 5.883, 19.533], [0.7, 3.732, 16.232], [1.58, 7.472, 23.61], [8.999, 6.06, 15.278], [3.428, 7.38, 20.075], [3.329, 6.361, 23.896], [6.828, 6.361, 23.897], [1.581, 8.946, 24.996], [8.631, 8.449, 19.514], [6.794, 3.68, 21.587], [1.208, 3.263, 20.406], [5.086, -0.302, 23.41], [10.333, 2.549, 25.418], [8.581, 8.945, 24.996], [6.829, 2.551, 25.42], [1.584, 2.222, 23.607], [1.583, 3.695, 24.996], [8.638, 9.768, 21.191], [3.333, 2.55, 25.42], [6.864, 8.837, 21.273], [5.121, 4.801, 21.236], [6.83, 1.112, 23.895], [8.017, 5.655, 19.391], [8.497, 0.673, 19.784], [8.584, 3.696, 24.995], [5.146, 10.015, 21.243], [0.017, 9.87, 17.813], [6.869, 2.223, 20.19], [10.332, 1.109, 23.894], [5.082, 4.946, 23.41], [5.132, 3.36, 19.717], [10.121, 6.804, 17.535], [4.01, 4.099, 15.996], [0.811, 0.786, 14.751], [8.421, 3.583, 13.591], [1.692, 0.802, 19.702], [5.997, 2.306, 14.603], [8.786, 5.798, 12.852], [7.298, 2.59, 18.24], [4.424, 4.029, 13.85], [3.295, 8.888, 21.442], [3.636, 0.596, 16.316], [5.172, 2.399, 17.172], [0.107, 9.463, 13.486], [0.147, 2.909, 14.207], [3.773, 0.957, 11.8], [8.401, 0.475, 17.295], [6.569, 7.598, 17.596], [5.355, 8.861, 15.122], [2.94, 2.76, 18.191], [5.684, 2.636, 11.692], [1.483, 1.172, 17.032], [10.064, 2.163, 18.07], [4.148, -0.077, 14.217], [8.844, 4.186, 17.458], [2.345, 4.965, 17.242], [4.643, 9.179, 17.369], [6.224, 0.247, 17.216], [10.308, 5.794, 21.675], [6.535, 6.953, 15.436], [3.648, 6.949, 16.067]]}, "notes_on_the_results": {"known_limit": "Where our DFT code holds a lanthanide's 4f shell in the core, it uses pslibrary's PAW files with an added f projector. That projector was set by agreement with VASP, so a repeat in VASP isn't wholly independent. "}, "run_times": ["melt and quench of 2 cells with the learned potential PET-MAD, 64 runs (174 atoms): 2,315 to 6,805 s each on 4 vCPUs (AMD EPYC, Intel Xeon).", "r²SCAN relaxation in our DFT code, 128 runs (174 atoms): 188 to 1,014 s each on 16 vCPUs (AMD EPYC, Intel Xeon).", "HSE06 single point in our DFT code, 4 runs (174 atoms): 614 to 946 s each on 16 vCPUs (AMD EPYC, Intel Xeon)."]}